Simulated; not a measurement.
{"formula": "ZrPdAs", "space_group": "Pmmn", "property": "orbital make-up of the electronic states", "method": {"name": "r²SCAN, with Löwdin's projections of the states", "program": "our DFT code", "known_error": "In our tests on 61 crystals, our DFT code and VASP agreed within 0.05 eV on a centre and 1 point on a share nine times in ten, but another choice of orbitals often changes a share by 10 to 60% of itself, and typically moves a centre by 0.1 eV, or by 0.3 for an early metal's d and 0.7 for a metal's p."}, "notes": ["Our DFT code projects the states on free atoms' orbitals, made orthogonal by Löwdin's method, and our own script averages over energy, so counts and shares are approximate.", "A shell's centre is the mean energy of the middle 80% of its filled states, over all its element's atoms, and its marks are the means around their 10% and 90% points. Its count includes its share of the bonds, so a formally empty shell has one too.", "Energies are from the Fermi level, and states are counted down to −12 eV, or −17 for Zr 4d, As 4s and As 4p. A shell may have gaps between its marks, so its centre is a mean and needn't be a level. Weight in a distant band can pull a mark far out, and the centre too.", "Densities of states are of both spins, and are converged to about 5%, except beside narrow peaks and in dips. Those at the Fermi level are averaged over about 0.1 eV, so beside a steep edge they take in its tail.", "The rest of the states lies in shells that aren't named, such as most elements' outer s, or in no orbital, as between the atoms. Most metals' empty p shells aren't projected on, so their neighbours' counts and shares take in part of that weight."], "values": {"filled_shells": {"Zr 4d": {"electrons_per_atom": 3.1, "centre_eV": -2.87, "lower_mark_eV": -7.4, "upper_mark_eV": -0.3}, "Pd 4d": {"electrons_per_atom": 9.2, "centre_eV": -4.0, "lower_mark_eV": -5.8, "upper_mark_eV": -2.1}, "As 4s": {"electrons_per_atom": 1.5, "centre_eV": -12.65, "lower_mark_eV": -13.1, "upper_mark_eV": -8.7}, "As 4p": {"electrons_per_atom": 3.7, "centre_eV": -4.75, "lower_mark_eV": -6.7, "upper_mark_eV": -1.8}}, "states_at_the_fermi_level_per_eV_per_atom": 0.37, "mean_states_per_eV_per_atom_in_ranges_from_the_fermi_level": {"−1.5 to 0 eV": 0.39, "−0.3 to 0 eV": 0.49, "0 to 0.3 eV": 0.48, "0 to 1.5 eV": 0.61}, "shares_at_the_fermi_level_percent": {"Zr 4d": 70, "Pd 4d": 15, "As 4p": 6, "As 4s": 1, "the rest": 8}, "states_at_the_fermi_level_per_eV_per_atom_of_its_element": {"Zr 4d": 0.79, "Pd 4d": 0.17, "As 4s": 0.012, "As 4p": 0.064}}, "structure": {"origin_choice": 2, "cell": {"a": 3.908, "b": 19.571, "c": 6.761}, "sites": [["Zr", "2a", 0.25, 0.25, 0.1535], ["Zr", "4e", 0.25, 0.0674, 0.0278], ["Zr", "4e", 0.25, 0.1276, 0.5423], ["Pd", "2b", 0.25, 0.75, 0.5124], ["Pd", "4e", 0.25, 0.5285, 0.6476], ["Pd", "4e", 0.25, 0.6738, 0.1201], ["As", "2a", 0.25, 0.25, 0.7465], ["As", "4e", 0.25, 0.5528, 0.2601], ["As", "4e", 0.25, 0.6515, 0.7572]], "relaxed_in": "r²SCAN", "starting_structure": "a measured one from the Crystallography Open Database"}, "ground_state": {"method": "r²SCAN", "program": "our DFT code", "energy_above_hull_meV_per_atom": 37, "magnetic_order": "none"}, "notes_on_the_results": {"notes": ["Within 1.5 eV of the Fermi level the density of states, per eV and atom and averaged over about 0.1 eV, is highest (0.73) at +0.85 eV. Within 1.5 eV of the Fermi level it is lowest (0.18) at −0.80 eV."]}, "run_times": {"this_property": ["Our DFT code, r²SCAN single point with density of states (30 atoms, 162 k-points, 680-point k-mesh for the density of states): 3.4 min on 16 vCPUs (AMD EPYC)."]}}